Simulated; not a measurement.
{"formula": "Hg4CdS5", "space_group": "P3m1", "property": "Bader charges", "method": {"name": "r²SCAN+rVV10, with Bader's analysis of the density", "program": "our DFT code", "known_error": "In our tests on over 100 crystals, our DFT code's and VASP's mean charges of an element differed by 0.01 e in the median, and by about 0.3 e at most, in perchlorates, where our DFT code's match a calculation with all the electrons."}, "notes": ["Sites are numbered by element in the order of the structure's list, and are given only where an element's atoms differ by 0.05 e or more.", "A Bader charge is not an oxidation state: in a salt it's usually smaller, and in an alloy it also counts how the atoms share the space.", "Our own script averages the atoms' charges, and gives any maximum of the density on a bond between two like atoms of a non-metal or metalloid to those atoms.", "The values leave out spin–orbit coupling."], "caution": "The crystal's structure or ground state is in some doubt; see the notes after the results.", "values": {"mean_charges_e": {"Hg": 0.6, "Cd": 0.94, "S": -0.66}, "charges_of_unlike_sites_e": {"S1": -0.85, "S2": -0.85, "S3": -0.6, "S4": -0.6, "S5": -0.6, "S6": -0.68, "S7": -0.69, "S8": -0.6, "S9": -0.6, "S10": -0.6}, "mean_basin_volumes_Å3": {"Hg": 25.1, "Cd": 20.6, "S": 26.8}}, "structure": {"cell": {"a": 4.165, "c": 33.946}, "sites": [["Hg", "1a", 0, 0, 0], ["Hg", "1a", 0, 0, 0.1988], ["Hg", "1a", 0, 0, 0.3979], ["Hg", "1a", 0, 0, 0.5987], ["Hg", "1a", 0, 0, 0.7994], ["Hg", "1b", "1/3", "2/3", 0.4984], ["Hg", "1b", "1/3", "2/3", 0.6991], ["Hg", "1b", "1/3", "2/3", 0.8998], ["Cd", "1b", "1/3", "2/3", 0.1], ["Cd", "1b", "1/3", "2/3", 0.2989], ["S", "1a", 0, 0, 0.1235], ["S", "1a", 0, 0, 0.3225], ["S", "1a", 0, 0, 0.5233], ["S", "1a", 0, 0, 0.724], ["S", "1a", 0, 0, 0.9247], ["S", "1b", "1/3", "2/3", 0.025], ["S", "1b", "1/3", "2/3", 0.224], ["S", "1b", "1/3", "2/3", 0.423], ["S", "1b", "1/3", "2/3", 0.6237], ["S", "1b", "1/3", "2/3", 0.8244]], "relaxed_in": "r²SCAN+rVV10", "starting_structure": "a calculated one from the Alexandria database"}, "ground_state": {"method": "r²SCAN+rVV10", "program": "our DFT code", "energy_above_hull_meV_per_atom": 36, "magnetic_order": "none"}, "notes_on_the_results": {"notes": ["The remaining notes are on the crystal's structure and ground state.", "In r²SCAN+rVV10, a gap as narrow as this crystal's is often half the real one, or less."]}, "run_times": {"this_property": ["Our DFT code, r²SCAN+rVV10 single point with Bader charges (20 atoms, 225 k-points): 33 s on 16 vCPUs (AMD EPYC)."]}}